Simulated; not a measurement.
{"formula": "CrAs", "space_group": "Pnma", "property": "the elastic constants, and the bulk, shear and Young's moduli", "method": {"name": "small strains, starting from the crystal as relaxed in RPBE", "program": "our DFT code", "run_in": "RPBE", "as_run": ["Our DFT code strained the relaxed crystal, in RPBE."], "in_general": "The cell is strained slightly along each independent direction, its atoms are relaxed, and the elastic constants are read from the stresses, in the ground state's own method and magnetic order. The moduli are Hill's means for a dense polycrystal at 0 K. They say how a perfect crystal gives at first, and nothing of when it yields or breaks. Our DFT code, VASP or ABINIT gives the forces and stresses, and our own scripts fit the constants to them. Outside our DFT code they also relax the atoms, and they correct VASP's stress for its cutoff."}, "notes": ["Our DFT code strained the relaxed crystal, in RPBE."], "structure": {"cell": {"a": 5.679, "b": 3.696, "c": 6.251}, "sites": [["Cr", "4c", 0.0046, 0.25, 0.216], ["As", "4c", 0.2133, 0.25, 0.5862]], "relaxed_in": "RPBE", "starting_structure": "a measured one from the Crystallography Open Database"}, "values": {"bulk_modulus_in_GPa": 75, "shear_modulus_in_GPa": 60, "Young's_modulus_in_GPa": 143}, "notes_on_the_results": {"notes": ["Elastic constants in GPa (atoms relaxed under strains of about 2%, x along a and y in the plane of a and b, averaged over magnetic domains): C₁₁ = 136, C₁₂ = 50.2, C₁₃ = 45.5, C₂₂ = 135, C₂₃ = 42.1, C₃₃ = 133, C₄₄ = 45.8, C₅₅ = 93.6, C₆₆ = 93.5.", "A polycrystal, by Hill's mean: bulk modulus 75.4 GPa, shear modulus 60.4 GPa, Young's modulus 143 GPa, Poisson's ratio 0.18."]}, "run_times": {"this_calculation": ["Our DFT code, RPBE relaxation in a fixed cell for the elastic constants, 9 runs (16 atoms, 468 k-points, spin-polarised): from 69 s (3 steps) to 4.8 min (4 steps) on 16 vCPUs, summing to 26 min."]}}